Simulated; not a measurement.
{"material": "amorphous HfTiO₄ on Si", "family": "amorphous insulators on silicon, germanium and other cubic channels", "design": {"channel": "Si", "host": "Ti", "guest": "Hf", "share": 0.5, "nitrogen": 0}, "what": "one periodic stack of amorphous HfTiO₄ and Si(001), with two interfaces", "formula": "Hf19Ti19O92Si88", "method": "A stack is periodic, with two abrupt interfaces on Si(001), and has no native oxide, interlayer, hydrogen or fixed charge. The insulator has just enough extra anions to take the electrons of the faces' cut bonds. The insulator was melted and quenched between the faces by the learned potential PET-MAD, with every mass set to 25 u, under restraints that keep the channel whole, its back bonds free of anions, the anions apart and the film unpolarised. Then r²SCAN relaxed it for up to about eight steps at one k-point, with the channel's inner planes held, and lined up the two sides by the potentials at their atoms. The insulator's edges are medians over 6 cells of the glass alone, which PET-MAD quenched and r²SCAN relaxed. They are from PBE0 with 1/ε∞ of exact exchange, in one snapshot of PET-MAD's zero-point and 300 K vibrations. The channel's edges are HSE06's at r²SCAN's lattice, with the valence edge raised as spin–orbit coupling raises r²SCAN's. The code is our DFT code, but for the channel's lattice and spin–orbit shift and the glass's ε∞, which are VASP's.", "check_against_measurements": {"summary": "This method failed its check, against internal photoemission from one group on 12 channels and photoemission from seven groups on silicon. Between channels, a change in the insulator's conduction edge over the channel's valence edge was 0.68 eV off (root mean square), where 0.5 was allowed and predicting no change gives 0.70. A change of insulator was 0.69 eV off for electrons, against 0.64, and 0.87 for holes, against 0.92. Without silica, both were about twice as far off as predicting no change. Against internal photoemission, the conduction edges of insulators other than silica lay 0.5 eV too low on silicon, on average, and 0.5 eV too high on germanium. Barriers for holes were 0.7 eV too high on average, and Al₂O₃'s and HfO₂'s on silicon 0.9 to 2.3 eV too high. Nine of the alloy channels weren't compared, SiGe among them. The channel's gap, which the barrier for electrons subtracts, is unchecked, as are the density, the permittivity and the bonds.", "properties": {}}, "caveats": ["The potential feels no long-range field, and it sets where the ions near the interface end up, and so the interface's dipole. Melting eight pairs again in r²SCAN moved their mean barriers by up to 0.7 eV, and the standard errors leave that out.", "A stack has a gap if r²SCAN gives it over 0.3 eV at its one k-point. The others are averaged in, and the mean is unsound if they are the majority.", "By our own rule, a cell is partly crystallised if its cations' strongest Bragg peak is over half a perfect crystal's. Glassy ones have 0.15 to 0.4 of it, and some lie between.", "The hybrid's gaps of these glasses can miss those of real films by about 2 eV either way. Silica's is 9.9 eV against a measured 8.9 (Afanas'ev and Stesmans, 2000)."], "against_photoemission": "This very pair wasn't compared. In the check's Al₂Hf₂O₇ on Si, the insulator's conduction edge over the channel's valence edge is 0.76 eV below one group's measured value, and the barrier for holes is 1.77 eV above one group's measured value. In the check's HfO₂ on Si, the insulator's conduction edge over the channel's valence edge is 0.65 eV below the median of 3 series of measurements (whose values span 0.1 eV), and the barrier for holes is 1.12 eV above the median of 6 series of measurements (whose values span 0.6 eV). In the check's Hf₀.₇Si₀.₃O₂ on Si, the insulator's conduction edge over the channel's valence edge is 0.37 eV below the median of 2 series of measurements (whose values span 0.5 eV), and the barrier for holes is 1.20 eV above the median of 2 series of measurements (whose values span 0.6 eV). In the check's Hf₀.₉Si₀.₁O₂ on Si, the insulator's conduction edge over the channel's valence edge is 0.25 eV below one group's measured value, and the barrier for holes is 0.63 eV above one group's measured value. In the check's TiO₂ on Si, the barrier for holes is 1.13 eV above one group's measured value. This design may miss by another amount.", "this_stack": {"electron_barrier_ev": null, "hole_barrier_ev": null, "r2scan_gap_at_one_k_point_ev": 0.011}, "mean_of_all_stacks": {"electron_barrier_ev": null, "hole_barrier_ev": null, "percent_with_a_gap": 40.0}, "partly_crystallised": false, "strongest_bragg_peak_of_the_cations": 0.321, "mean_atom_of_the_channel_faces": {"bonds_to_insulator_anions": 2.062, "bonds_to_insulator_cations": 0.0, "bonds_along_the_face": 0.0, "share_with_under_four_bonds": 0.0}, "largest_force_left_ev_angstrom": 0.113, "quench_ps": 13.8, "structure_from_learned_potential": {"lattice_angstrom": [[10.88, 0.0, 0.0], [0.0, 10.88, 0.0], [0.0, 0.0, 32.127]], "sites_fractional": [["Si", 0.0217, 0.0345, 0.4204], ["Si", 0.2395, 0.2281, 0.422], ["Si", 0.9742, 0.4563, 0.4285], ["Si", 0.2597, 0.7751, 0.4212], ["Si", 0.4679, 0.9823, 0.4252], ["Si", 0.7419, 0.2742, 0.4383], ["Si", 0.5185, 0.5312, 0.4226], ["Si", 0.7311, 0.7326, 0.425], ["Si", 0.1217, 0.3687, 0.3824], ["Si", 0.3752, 0.1224, 0.3787], ["Si", 0.1213, 0.8819, 0.3789], ["Si", 0.3706, 0.6291, 0.3813], ["Si", 0.6265, 0.376, 0.3824], ["Si", 0.8679, 0.1381, 0.3816], ["Si", 0.624, 0.8792, 0.3846], ["Si", 0.8787, 0.6192, 0.3862], ["Si", 0.9993, 0.2486, 0.3379], ["Si", 0.2498, 0.0005, 0.3368], ["Si", 0.9971, 0.7467, 0.3404], ["Si", 0.2467, 0.4988, 0.3403], ["Si", 0.5024, 0.2518, 0.3393], ["Si", 0.7505, 0.0019, 0.3407], ["Si", 0.5003, 0.7539, 0.3396], ["Si", 0.7529, 0.5003, 0.3401], ["Si", 0.125, 0.125, 0.2963], ["Si", 0.375, 0.375, 0.2963], ["Si", 0.125, 0.625, 0.2963], ["Si", 0.375, 0.875, 0.2963], ["Si", 0.625, 0.125, 0.2963], ["Si", 0.875, 0.375, 0.2963], ["Si", 0.625, 0.625, 0.2963], ["Si", 0.875, 0.875, 0.2963], ["Si", 0.0, 0.0, 0.254], ["Si", 0.25, 0.25, 0.254], ["Si", 0.0, 0.5, 0.254], ["Si", 0.25, 0.75, 0.254], ["Si", 0.5, 0.0, 0.254], ["Si", 0.75, 0.25, 0.254], ["Si", 0.5, 0.5, 0.254], ["Si", 0.75, 0.75, 0.254], ["Si", 0.125, 0.375, 0.2117], ["Si", 0.375, 0.125, 0.2117], ["Si", 0.125, 0.875, 0.2117], ["Si", 0.375, 0.625, 0.2117], ["Si", 0.625, 0.375, 0.2117], ["Si", 0.875, 0.125, 0.2117], ["Si", 0.625, 0.875, 0.2117], ["Si", 0.875, 0.625, 0.2117], ["Si", 0.0, 0.25, 0.1693], ["Si", 0.25, 0.0, 0.1693], ["Si", 0.0, 0.75, 0.1693], ["Si", 0.25, 0.5, 0.1693], ["Si", 0.5, 0.25, 0.1693], ["Si", 0.75, 0.0, 0.1693], ["Si", 0.5, 0.75, 0.1693], ["Si", 0.75, 0.5, 0.1693], ["Si", 0.125, 0.125, 0.127], ["Si", 0.375, 0.375, 0.127], ["Si", 0.125, 0.625, 0.127], ["Si", 0.375, 0.875, 0.127], ["Si", 0.625, 0.125, 0.127], ["Si", 0.875, 0.375, 0.127], ["Si", 0.625, 0.625, 0.127], ["Si", 0.875, 0.875, 0.127], ["Si", 0.0002, 0.0026, 0.0826], ["Si", 0.248, 0.2493, 0.0862], ["Si", 0.0001, 0.5036, 0.0861], ["Si", 0.2449, 0.7513, 0.0828], ["Si", 0.4993, 0.0039, 0.0856], ["Si", 0.7487, 0.2511, 0.0828], ["Si", 0.498, 0.5055, 0.0832], ["Si", 0.7435, 0.7544, 0.0856], ["Si", 0.1264, 0.3775, 0.0455], ["Si", 0.373, 0.1276, 0.0444], ["Si", 0.1241, 0.8786, 0.0382], ["Si", 0.3696, 0.6286, 0.0394], ["Si", 0.6241, 0.3815, 0.0407], ["Si", 0.8758, 0.1276, 0.0388], ["Si", 0.6232, 0.8836, 0.0427], ["Si", 0.8732, 0.6309, 0.0462], ["Si", 0.9871, 0.2789, 0.0012], ["Si", 0.2734, 0.9892, 0.9987], ["Si", 0.9667, 0.7736, 0.0012], ["Si", 0.2648, 0.4743, 0.9999], ["Si", 0.4755, 0.2722, 0.0028], ["Si", 0.7635, 0.9869, 0.9972], ["Si", 0.4774, 0.7801, 0.0016], ["Si", 0.7776, 0.4877, 0.0023], ["O", 0.5794, 0.8771, 0.7676], ["O", 0.7294, 0.0474, 0.7093], ["O", 0.9884, 0.6972, 0.9581], ["Ti", 0.9767, 0.2403, 0.5873], ["Ti", 0.5562, 0.5237, 0.8369], ["Hf", 0.2471, 0.3369, 0.7446], ["Ti", 0.2284, 0.1534, 0.9082], ["O", 0.6296, 0.6583, 0.5394], ["O", 0.6213, 0.1366, 0.628], ["O", 0.0547, 0.4715, 0.4718], ["Ti", 0.8947, 0.7067, 0.7216], ["Hf", 0.5751, 0.099, 0.915], ["O", 0.7681, 0.6914, 0.7536], ["Hf", 0.899, 0.058, 0.7435], ["O", 0.4515, 0.4905, 0.4656], ["O", 0.2723, 0.257, 0.8005], ["O", 0.4597, 0.9427, 0.6434], ["Ti", 0.4039, 0.0465, 0.5223], ["Hf", 0.6183, 0.4033, 0.745], ["O", 0.9323, 0.2267, 0.7147], ["O", 0.2552, 0.5277, 0.7302], ["O", 0.4908, 0.074, 0.7072], ["O", 0.7619, 0.9283, 0.5417], ["O", 0.3908, 0.1562, 0.8905], ["O", 0.6504, 0.2914, 0.6989], ["Ti", 0.3816, 0.3137, 0.5939], ["O", 0.5949, 0.5455, 0.7021], ["O", 0.053, 0.5956, 0.6287], ["O", 0.8304, 0.6659, 0.6695], ["O", 0.3713, 0.3733, 0.9885], ["O", 0.7183, 0.155, 0.5463], ["O", 0.1763, 0.3127, 0.8845], ["Hf", 0.5515, 0.5575, 0.5817], ["O", 0.6534, 0.827, 0.6885], ["Hf", 0.4195, 0.5174, 0.6875], ["Hf", 0.3728, 0.7811, 0.6417], ["O", 0.2314, 0.0597, 0.9565], ["O", 0.4634, 0.4231, 0.6325], ["O", 0.3611, 0.1818, 0.6299], ["O", 0.8365, 0.7033, 0.5935], ["O", 0.6989, 0.4422, 0.8449], ["O", 0.9927, 0.8715, 0.6348], ["Ti", 0.0121, 0.5059, 0.5252], ["Ti", 0.9437, 0.3847, 0.7375], ["O", 0.5791, 0.2722, 0.7883], ["Hf", 0.6094, 0.7698, 0.906], ["O", 0.5258, 0.2052, 0.9621], ["O", 0.7827, 0.7874, 0.4687], ["O", 0.3779, 0.6404, 0.5864], ["Ti", 0.8775, 0.6223, 0.9236], ["O", 0.7861, 0.1436, 0.4601], ["Hf", 0.8772, 0.5304, 0.623], ["O", 0.1904, 0.4965, 0.9562], ["O", 0.1346, 0.1255, 0.436], ["O", 0.1188, 0.612, 0.5512], ["O", 0.5552, 0.5684, 0.78], ["O", 0.6245, 0.6306, 0.4359], ["O", 0.2496, 0.9252, 0.6727], ["O", 0.5305, 0.6593, 0.8682], ["O", 0.7883, 0.7351, 0.8969], ["Ti", 0.6568, 0.0364, 0.5781], ["O", 0.8827, 0.5918, 0.5171], ["O", 0.2413, 0.1852, 0.7048], ["O", 0.1009, 0.7302, 0.702], ["Ti", 0.6251, 0.0034, 0.6698], ["O", 0.0258, 0.0889, 0.7856], ["O", 0.8583, 0.4092, 0.6672], ["O", 0.1071, 0.3795, 0.6956], ["Ti", 0.0925, 0.4035, 0.922], ["O", 0.5643, 0.7042, 0.6248], ["Hf", 0.0843, 0.2112, 0.8247], ["O", 0.5468, 0.7268, 0.9612], ["Ti", 0.7142, 0.7674, 0.6393], ["Ti", 0.3576, 0.0688, 0.6715], ["Hf", 0.5873, 0.7197, 0.7394], ["O", 0.709, 0.032, 0.9532], ["O", 0.4263, 0.7119, 0.6973], ["O", 0.4399, 0.4133, 0.8451], ["O", 0.2696, 0.5876, 0.6541], ["O", 0.9223, 0.2603, 0.8457], ["O", 0.959, 0.4107, 0.5742], ["Ti", 0.0793, 0.8905, 0.6823], ["Ti", 0.0831, 0.21, 0.6801], ["O", 0.3672, 0.8733, 0.4356], ["O", 0.7586, 0.5565, 0.9574], ["O", 0.9999, 0.8274, 0.5438], ["O", 0.8515, 0.2041, 0.619], ["O", 0.377, 0.8849, 0.9864], ["O", 0.6263, 0.3014, 0.4707], ["Hf", 0.7117, 0.3042, 0.6436], ["O", 0.7178, 0.929, 0.6226], ["O", 0.9802, 0.5547, 0.7284], ["O", 0.3959, 0.2042, 0.5424], ["O", 0.3165, 0.2696, 0.4627], ["O", 0.9868, 0.9774, 0.469], ["O", 0.0433, 0.0493, 0.6955], ["O", 0.4839, 0.0469, 0.4716], ["O", 0.0554, 0.266, 0.9551], ["Hf", 0.1166, 0.8797, 0.5008], ["O", 0.8803, 0.3817, 0.9917], ["O", 0.9347, 0.8748, 0.726], ["O", 0.7024, 0.4632, 0.6066], ["O", 0.4256, 0.3753, 0.7283], ["O", 0.2552, 0.9703, 0.5226], ["O", 0.0994, 0.2085, 0.6247], ["O", 0.546, 0.9317, 0.8954], ["Hf", 0.5886, 0.0576, 0.765], ["O", 0.481, 0.4107, 0.5516], ["Ti", 0.1324, 0.567, 0.6939], ["Hf", 0.8453, 0.0671, 0.5105], ["Hf", 0.7526, 0.2744, 0.8261], ["O", 0.4579, 0.0715, 0.8044], ["O", 0.7994, 0.3817, 0.7672], ["Hf", 0.4361, 0.2306, 0.8326], ["O", 0.6288, 0.1954, 0.8662], ["O", 0.857, 0.3719, 0.4446], ["O", 0.9829, 0.1456, 0.5409], ["O", 0.2015, 0.7748, 0.607], ["O", 0.0685, 0.3498, 0.7748], ["O", 0.7628, 0.1072, 0.7868], ["O", 0.9723, 0.4986, 0.9011], ["O", 0.5108, 0.9801, 0.5582], ["Hf", 0.4644, 0.3314, 0.4937], ["Hf", 0.7829, 0.7434, 0.5293], ["O", 0.1495, 0.0845, 0.8677], ["Ti", 0.0385, 0.7594, 0.5965], ["Ti", 0.2263, 0.5735, 0.5954], ["O", 0.8656, 0.8787, 0.9886], ["O", 0.1809, 0.7508, 0.4646], ["O", 0.2445, 0.4052, 0.5875]]}, "structure_after_r2scan": {"lattice_angstrom": [[10.88, 0.0, 0.0], [0.0, 10.88, 0.0], [0.0, 0.0, 32.127]], "sites_fractional": [["Si", 0.025, 0.0322, 0.4194], ["Si", 0.2408, 0.2254, 0.4217], ["Si", 0.9773, 0.453, 0.4262], ["Si", 0.2621, 0.7747, 0.4204], ["Si", 0.4706, 0.9794, 0.4237], ["Si", 0.737, 0.2814, 0.4374], ["Si", 0.5177, 0.5305, 0.4231], ["Si", 0.7323, 0.7289, 0.4245], ["Si", 0.1255, 0.367, 0.3817], ["Si", 0.3764, 0.1208, 0.3788], ["Si", 0.1226, 0.8799, 0.3785], ["Si", 0.3711, 0.6277, 0.381], ["Si", 0.6245, 0.3753, 0.3822], ["Si", 0.8757, 0.1303, 0.3789], ["Si", 0.6268, 0.8769, 0.3844], ["Si", 0.8802, 0.6174, 0.3863], ["Si", 0.0015, 0.2496, 0.3373], ["Si", 0.2501, 0.0005, 0.3366], ["Si", 0.9966, 0.7457, 0.3401], ["Si", 0.2476, 0.4986, 0.3396], ["Si", 0.5017, 0.2509, 0.339], ["Si", 0.75, 0.0001, 0.3398], ["Si", 0.5006, 0.7535, 0.3395], ["Si", 0.7529, 0.4995, 0.3401], ["Si", 0.125, 0.125, 0.2963], ["Si", 0.375, 0.375, 0.2963], ["Si", 0.125, 0.625, 0.2963], ["Si", 0.375, 0.875, 0.2963], ["Si", 0.625, 0.125, 0.2963], ["Si", 0.875, 0.375, 0.2963], ["Si", 0.625, 0.625, 0.2963], ["Si", 0.875, 0.875, 0.2963], ["Si", 0.0, 0.0, 0.254], ["Si", 0.25, 0.25, 0.254], ["Si", 0.0, 0.5, 0.254], ["Si", 0.25, 0.75, 0.254], ["Si", 0.5, 0.0, 0.254], ["Si", 0.75, 0.25, 0.254], ["Si", 0.5, 0.5, 0.254], ["Si", 0.75, 0.75, 0.254], ["Si", 0.125, 0.375, 0.2117], ["Si", 0.375, 0.125, 0.2117], ["Si", 0.125, 0.875, 0.2117], ["Si", 0.375, 0.625, 0.2117], ["Si", 0.625, 0.375, 0.2117], ["Si", 0.875, 0.125, 0.2117], ["Si", 0.625, 0.875, 0.2117], ["Si", 0.875, 0.625, 0.2117], ["Si", 0.0, 0.25, 0.1693], ["Si", 0.25, 0.0, 0.1693], ["Si", 0.0, 0.75, 0.1693], ["Si", 0.25, 0.5, 0.1693], ["Si", 0.5, 0.25, 0.1693], ["Si", 0.75, 0.0, 0.1693], ["Si", 0.5, 0.75, 0.1693], ["Si", 0.75, 0.5, 0.1693], ["Si", 0.125, 0.125, 0.127], ["Si", 0.375, 0.375, 0.127], ["Si", 0.125, 0.625, 0.127], ["Si", 0.375, 0.875, 0.127], ["Si", 0.625, 0.125, 0.127], ["Si", 0.875, 0.375, 0.127], ["Si", 0.625, 0.625, 0.127], ["Si", 0.875, 0.875, 0.127], ["Si", 0.0023, 0.0003, 0.083], ["Si", 0.2496, 0.2473, 0.086], ["Si", 0.0011, 0.5025, 0.0862], ["Si", 0.2467, 0.749, 0.0828], ["Si", 0.5004, 0.0021, 0.0854], ["Si", 0.7489, 0.2505, 0.083], ["Si", 0.4982, 0.5028, 0.083], ["Si", 0.7443, 0.7538, 0.0858], ["Si", 0.1269, 0.3755, 0.0456], ["Si", 0.3732, 0.124, 0.0436], ["Si", 0.1254, 0.8753, 0.0382], ["Si", 0.3693, 0.6244, 0.0387], ["Si", 0.6226, 0.3773, 0.0399], ["Si", 0.8764, 0.1246, 0.0401], ["Si", 0.6241, 0.8805, 0.0423], ["Si", 0.8726, 0.629, 0.0466], ["Si", 0.9833, 0.2784, 0.0032], ["Si", 0.2759, 0.9832, 0.9984], ["Si", 0.9686, 0.7685, 0.002], ["Si", 0.2667, 0.4666, 0.9995], ["Si", 0.4771, 0.2641, 0.0012], ["Si", 0.769, 0.9823, 0.9985], ["Si", 0.4796, 0.7751, 0.0016], ["Si", 0.7755, 0.4873, 0.0031], ["O", 0.5956, 0.8524, 0.7661], ["O", 0.7416, 0.0229, 0.7071], ["O", 0.9951, 0.6899, 0.9592], ["Ti", 0.9672, 0.2283, 0.5832], ["Ti", 0.5666, 0.5019, 0.8351], ["Hf", 0.2582, 0.309, 0.7424], ["Ti", 0.2414, 0.1279, 0.9043], ["O", 0.6426, 0.6546, 0.5365], ["O", 0.6212, 0.1198, 0.6266], ["O", 0.0622, 0.4625, 0.4689], ["Ti", 0.909, 0.6808, 0.7202], ["Hf", 0.5844, 0.0829, 0.9152], ["O", 0.7806, 0.6632, 0.7512], ["Hf", 0.9113, 0.0323, 0.7409], ["O", 0.45, 0.488, 0.4658], ["O", 0.2835, 0.232, 0.7988], ["O", 0.4724, 0.9177, 0.6422], ["Ti", 0.4083, 0.0352, 0.5206], ["Hf", 0.631, 0.3779, 0.7454], ["O", 0.9424, 0.2013, 0.7112], ["O", 0.2675, 0.4963, 0.7268], ["O", 0.5012, 0.0483, 0.706], ["O", 0.7696, 0.9213, 0.5401], ["O", 0.4034, 0.1314, 0.8872], ["O", 0.6611, 0.2651, 0.6993], ["Ti", 0.3939, 0.2906, 0.5934], ["O", 0.6098, 0.5155, 0.7006], ["O", 0.0664, 0.568, 0.6288], ["O", 0.8437, 0.6473, 0.6678], ["O", 0.3736, 0.3667, 0.9875], ["O", 0.697, 0.1395, 0.5399], ["O", 0.1825, 0.2842, 0.8856], ["Hf", 0.5661, 0.5499, 0.5771], ["O", 0.6664, 0.806, 0.6867], ["Hf", 0.4338, 0.4894, 0.687], ["Hf", 0.3863, 0.7558, 0.6407], ["O", 0.232, 0.0501, 0.9552], ["O", 0.4921, 0.382, 0.6343], ["O", 0.3618, 0.1538, 0.6269], ["O", 0.8526, 0.686, 0.5914], ["O", 0.708, 0.4162, 0.8391], ["O", 0.0069, 0.8441, 0.6345], ["Ti", 0.0168, 0.4941, 0.5222], ["Ti", 0.9546, 0.3588, 0.7348], ["O", 0.594, 0.2394, 0.7861], ["Hf", 0.6212, 0.7475, 0.9068], ["O", 0.5229, 0.1951, 0.9599], ["O", 0.7861, 0.7857, 0.4678], ["O", 0.3927, 0.6221, 0.5857], ["Ti", 0.8882, 0.6113, 0.9246], ["O", 0.7718, 0.1413, 0.4532], ["Hf", 0.8859, 0.5096, 0.622], ["O", 0.1927, 0.4836, 0.9549], ["O", 0.1343, 0.1248, 0.4364], ["O", 0.1251, 0.5928, 0.5502], ["O", 0.5653, 0.5474, 0.7782], ["O", 0.625, 0.6285, 0.4363], ["O", 0.2629, 0.8983, 0.6712], ["O", 0.5456, 0.6334, 0.8688], ["O", 0.8004, 0.72, 0.8957], ["Ti", 0.6556, 0.0221, 0.5757], ["O", 0.8916, 0.5848, 0.5121], ["O", 0.2518, 0.1609, 0.7026], ["O", 0.1143, 0.703, 0.7012], ["Ti", 0.6335, 0.9862, 0.6674], ["O", 0.0383, 0.0647, 0.7827], ["O", 0.8554, 0.3901, 0.6656], ["O", 0.1157, 0.3541, 0.692], ["Ti", 0.0977, 0.3858, 0.9219], ["O", 0.5801, 0.6838, 0.6237], ["Hf", 0.0972, 0.1843, 0.8225], ["O", 0.5495, 0.7174, 0.9617], ["Ti", 0.7286, 0.7514, 0.6376], ["Ti", 0.3665, 0.0427, 0.6695], ["Hf", 0.6009, 0.6967, 0.7375], ["O", 0.7187, 0.0334, 0.9545], ["O", 0.4425, 0.6845, 0.6962], ["O", 0.4517, 0.3881, 0.8407], ["O", 0.2879, 0.5619, 0.6526], ["O", 0.9358, 0.2343, 0.8437], ["O", 0.9641, 0.3986, 0.5709], ["Ti", 0.0925, 0.8636, 0.6818], ["Ti", 0.0907, 0.1852, 0.677], ["O", 0.3696, 0.8717, 0.4351], ["O", 0.7609, 0.553, 0.957], ["O", 0.01, 0.8121, 0.5416], ["O", 0.8313, 0.2063, 0.6102], ["O", 0.3812, 0.881, 0.9853], ["O", 0.6337, 0.3127, 0.4734], ["Hf", 0.6955, 0.2991, 0.6422], ["O", 0.7235, 0.9124, 0.6198], ["O", 0.9909, 0.5276, 0.7256], ["O", 0.4034, 0.1919, 0.5411], ["O", 0.3183, 0.2657, 0.4625], ["O", 0.9813, 0.9746, 0.4667], ["O", 0.0559, 0.024, 0.6933], ["O", 0.4908, 0.0427, 0.4704], ["O", 0.0467, 0.2623, 0.9567], ["Hf", 0.1151, 0.8786, 0.498], ["O", 0.8773, 0.3806, 0.9933], ["O", 0.9482, 0.8492, 0.7252], ["O", 0.712, 0.4575, 0.6031], ["O", 0.4394, 0.3487, 0.7286], ["O", 0.2557, 0.9669, 0.5197], ["O", 0.0853, 0.1841, 0.6214], ["O", 0.5654, 0.9123, 0.8963], ["Hf", 0.6017, 0.0335, 0.7626], ["O", 0.4892, 0.3988, 0.5515], ["Ti", 0.1434, 0.5405, 0.6902], ["Hf", 0.8296, 0.0622, 0.5044], ["Hf", 0.766, 0.2452, 0.8245], ["O", 0.4671, 0.0456, 0.8011], ["O", 0.8131, 0.3523, 0.7653], ["Hf", 0.4496, 0.2036, 0.83], ["O", 0.6418, 0.1721, 0.8651], ["O", 0.8607, 0.3684, 0.4425], ["O", 0.9635, 0.1418, 0.5349], ["O", 0.2155, 0.7493, 0.6062], ["O", 0.0797, 0.3226, 0.7718], ["O", 0.777, 0.0803, 0.7851], ["O", 0.9789, 0.4842, 0.9016], ["O", 0.5107, 0.9599, 0.5565], ["Hf", 0.4671, 0.3279, 0.4933], ["Hf", 0.7981, 0.7373, 0.528], ["O", 0.164, 0.0564, 0.8636], ["Ti", 0.0499, 0.7353, 0.5939], ["Ti", 0.236, 0.5578, 0.5946], ["O", 0.8682, 0.8728, 0.9878], ["O", 0.1831, 0.7483, 0.4636], ["O", 0.2614, 0.3862, 0.5895]]}, "definitions": "The barrier for holes is the channel's valence edge less the insulator's, and that for electrons is the insulator's conduction edge less the channel's. By our own rule, the glass's valence edge passes over one filled level for every 20 anions, which in oxides usually puts it 0.2 to 0.7 eV under the highest, and with nitrogen can put it further. Its conduction edge passes over up to as many empty levels that are spread over fewer than ten atoms.", "notes_on_the_results": {"why_null": "Most of this design's stacks have no gap, so charge can cross their interfaces and pin the line-up. The mean barriers are left null, as are those of each stack with no gap."}, "run_times": ["r²SCAN and HSE06 on the channel's crystal in our DFT code (8 atoms): 26 s on 16 vCPUs (Intel Xeon).", "melt, quench and vibrations of the glass with PET-MAD, 6 runs (102 atoms): 2,140 to 2,190 s each on 4 vCPUs (AMD EPYC).", "r²SCAN relaxation of the glass in our DFT code, 6 runs (102 atoms): 198 to 529 s each on 16 vCPUs (AMD EPYC, Intel Xeon).", "levels of the glass in our DFT code, once with HSE06 and twice with dielectric-dependent PBE0, 6 runs (102 atoms): 435 to 1,007 s each on 16 vCPUs (AMD EPYC, Intel Xeon).", "melt and quench of the insulator on the channel with PET-MAD, 10 runs (218 atoms): 1,124 to 1,608 s each on 16 vCPUs (AMD EPYC).", "r²SCAN relaxation of the stack in our DFT code, 10 runs (218 atoms): 143 to 452 s each on 16 vCPUs (AMD EPYC)."]}